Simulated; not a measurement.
{"formula": "MgFeGa4O8", "space_group": "Cm", "property": "phonon spectrum", "method": {"name": "harmonic phonons by finite displacements in r²SCAN+U", "program": "Our DFT code for the forces and phonopy 4.13 for the interpolation, with our own scripts for the force constants and sums", "known_error": "In our tests of r²SCAN, 11 of 136 crystals with a measured structure had an imaginary mode, and in 7 crystals whose lowest mode was at 20i to 73i cm⁻¹, VASP's lay within 9 cm⁻¹ of it."}, "notes": ["The force constants are from frozen waves at 6 distinct wavevectors, on a superlattice that is at least 11 Å across.", "The LO–TO splitting is from Born charges and ε∞ found by perturbation theory in our DFT code with PBEsol+U, on the crystal as relaxed in PBEsol+U, with a U of 3.5 eV on Fe, so the longitudinal modes and the highest frequency are less sure than the rest.", "The optical frequencies at Γ are without the shift of the longitudinal modes.", "The zone's boundary is listed only where a wave doubles the cell.", "The dispersion's lines are in the reciprocal axes of the conventional cell, and run from Γ up to the wave that doubles the primitive cell. A point with * is interpolated, which is least sure for the lowest branches, and can make a real mode imaginary. At ζ = 0 the longitudinal modes have their shift for that direction.", "A negative frequency is an imaginary one.", "Wavevectors q are in the reciprocal axes of the conventional cell.", "The remaining notes are on the crystal's structure and ground state.", "In our tests on oxides, the gap in r²SCAN with a U missed measured ones by 0.5 eV on average, and was about as often too wide as too narrow.", "r²SCAN+U can choose the wrong magnetic order, or give one to a crystal that really has none.", "With a U, an order of the d orbitals can distort a crystal far more than it really does."], "caution": "Some of these results are doubtful; see the notes after them.", "structure": {"cell": {"a": 10.239, "b": 5.908, "c": 5.887, "beta": 124.94}, "sites": [["Mg", "2a", 0, 0, 0], ["Fe", "2a", 0.377, 0, 0.1314], ["Ga", "2a", 0.3757, 0, 0.6394], ["Ga", "2a", 0.7585, 0, 0.2763], ["Ga", "4b", 0.1313, 0.2439, 0.6383], ["O", "2a", 0.1277, 0, 0.8536], ["O", "2a", 0.1382, 0, 0.4096], ["O", "2a", 0.6228, 0, 0.8728], ["O", "2a", 0.6301, 0, 0.4102], ["O", "4b", 0.3627, 0.2349, 0.8576], ["O", "4b", 0.3898, 0.2407, 0.407]], "relaxed_in": "r²SCAN+U (U = 2.5 eV on Fe)", "starting_structure": "a calculated one from the Alexandria database"}, "values": {"has_imaginary_modes": true, "most_imaginary_frequency_cm-1": -156, "most_imaginary_at": "q = (1, 0, 0)", "highest_frequency_cm-1": 722, "optical_frequencies_at_gamma_cm-1": [79, 130, 133, 143, 188, 191, 191, 212, 212, 250, 250, 251, 323, 324, 331, 340, 356, 358, 368, 381, 385, 388, 392, 407, 418, 445, 446, 478, 502, 535, 539, 542, 573, 579, 592, 630, 639, 668, 704], "highest_longitudinal_frequency_at_gamma_cm-1": 707, "frequencies_at_zone_boundary_cm-1": {"q = (1, 0, 0)": [-156, 123, 128, 132, 137, 179, 179, 193, 207, 207, 212, 223, 235, 240, 295, 302, 326, 334, 346, 352, 354, 365, 381, 384, 412, 422, 433, 480, 486, 492, 499, 520, 537, 542, 553, 557, 591, 621, 633, 655, 670, 719], "q = (0, 0, 1/2)": [-95, 95, 132, 136, 137, 156, 166, 192, 207, 210, 212, 227, 267, 274, 283, 316, 337, 339, 343, 350, 356, 361, 361, 368, 397, 408, 426, 434, 485, 500, 501, 506, 536, 537, 561, 568, 604, 626, 629, 636, 681, 722], "q = (1/2, 1/2, 0)": [-57, 100, 100, 119, 133, 160, 176, 180, 193, 212, 224, 225, 261, 267, 275, 310, 334, 339, 342, 363, 365, 369, 373, 388, 394, 402, 424, 461, 468, 484, 513, 516, 526, 537, 547, 567, 587, 631, 640, 658, 679, 719], "q = (1, 0, 1/2)": [99, 101, 114, 120, 124, 175, 183, 194, 206, 215, 227, 228, 261, 266, 290, 311, 329, 335, 337, 346, 368, 372, 387, 388, 395, 398, 423, 454, 461, 493, 505, 520, 524, 535, 546, 563, 587, 623, 641, 663, 678, 722], "q = (1/2, 1/2, 1/2)": [113, 123, 132, 140, 150, 176, 184, 193, 203, 207, 217, 233, 240, 265, 298, 305, 329, 335, 343, 348, 360, 365, 377, 394, 416, 421, 432, 474, 483, 493, 499, 518, 538, 542, 554, 558, 587, 628, 630, 651, 670, 719]}, "dispersion_cm-1": {"(ζ, 0, 0)": {"ζ = 0": [0, 0, 0, 79, 131, 133, 143, 189, 191, 192, 212, 213, 250, 250, 252, 323, 324, 331, 344, 356, 359, 380, 384, 388, 390, 404, 418, 445, 446, 478, 490, 502, 537, 539, 552, 573, 591, 624, 630, 668, 687, 704], "ζ = 1/2*": [-103, 76, 94, 127, 133, 135, 162, 176, 199, 202, 209, 216, 241, 243, 285, 327, 336, 345, 345, 355, 356, 369, 379, 382, 391, 411, 425, 456, 460, 494, 496, 510, 530, 536, 552, 570, 593, 627, 628, 667, 674, 714], "ζ = 1": [-156, 123, 128, 132, 137, 179, 179, 193, 207, 207, 212, 223, 235, 240, 295, 302, 326, 334, 346, 352, 354, 365, 381, 384, 412, 422, 433, 480, 486, 492, 499, 520, 537, 542, 553, 557, 591, 621, 633, 655, 670, 719]}, "(0, ζ, 0)": {"ζ = 0": [0, 0, 0, 80, 130, 133, 144, 188, 191, 192, 212, 213, 250, 251, 251, 323, 324, 332, 340, 358, 368, 381, 385, 386, 392, 407, 407, 445, 446, 477, 494, 502, 535, 540, 542, 579, 592, 618, 639, 669, 690, 704], "ζ = 1/2*": [-71, 108, 127, 132, 143, 159, 174, 176, 188, 207, 211, 229, 246, 265, 283, 319, 336, 343, 349, 356, 363, 368, 370, 378, 388, 401, 437, 452, 473, 501, 508, 516, 526, 536, 548, 569, 585, 626, 636, 666, 676, 716], "ζ = 1": [-156, 123, 128, 132, 137, 179, 179, 193, 207, 207, 212, 223, 235, 240, 295, 302, 326, 334, 346, 352, 354, 365, 381, 384, 412, 422, 433, 480, 486, 492, 499, 520, 537, 542, 553, 557, 591, 621, 633, 655, 670, 719]}, "(0, 0, ζ)": {"ζ = 0": [0, 0, 0, 79, 130, 133, 143, 190, 191, 192, 212, 213, 250, 251, 254, 323, 324, 331, 340, 356, 365, 378, 383, 388, 391, 406, 418, 445, 446, 478, 481, 502, 536, 539, 573, 578, 579, 630, 638, 648, 681, 705], "ζ = 1/4*": [-74, 58, 124, 125, 133, 138, 153, 182, 195, 202, 206, 215, 260, 264, 264, 331, 332, 335, 347, 351, 357, 369, 376, 377, 385, 413, 417, 440, 466, 489, 490, 505, 535, 537, 568, 575, 589, 628, 636, 642, 680, 714], "ζ = 1/2": [-95, 95, 132, 136, 137, 156, 166, 192, 207, 210, 212, 227, 267, 274, 283, 316, 337, 339, 343, 350, 356, 361, 361, 368, 397, 408, 426, 434, 485, 500, 501, 506, 536, 537, 561, 568, 604, 626, 629, 636, 681, 722]}}, "density_of_states": {"bin_width_cm-1": 40, "percent_of_modes": [0, 1, 3, 8, 8, 7, 6, 3, 12, 10, 5, 5, 7, 8, 4, 5, 5, 3, 0], "percent_imaginary": 1.1}, "mean_frequency_cm-1": null, "zero_point_energy_meV_per_atom": null, "vibrational_entropy_J_per_K_mol_atoms": null, "isochoric_heat_capacity_J_per_K_mol_atoms": null}, "ground_state": {"method": "r²SCAN+U", "program": "our DFT code", "energy_above_hull_meV_per_atom": 46, "magnetic_order": "antiferromagnetic"}, "notes_on_the_results": {"notes": ["There are imaginary modes at 3 of the 6 wavevectors that were calculated. The lowest calculated mode is 156i cm⁻¹ at the zone-boundary point q = (1, 0, 0). It has 90% of its kinetic energy on O. O moves furthest. So the crystal would distort at 0 K, unless zero-point motion prevents it. Heat can make such a structure stable, which harmonic phonons can't show.", "The sums over the modes don't count as values, since they need every mode to be real. With every imaginary mode, which is 1.1% of all, taken as a real one of the same size, the sums over the zone give a mean frequency of 373 cm⁻¹, a zero-point energy of 69.3 meV per atom, and at 298 K an entropy of 17.4 and a heat capacity of 18.8 J/(K·mol of atoms). The lowest gap in the spectrum runs from 696 to 704 cm⁻¹.", "The forces are those of its calculated antiferromagnetic order at 0 K.", "Its d or f orbitals are ordered, and how its modes split depends on which of their states the search found.", "The remaining notes are on the crystal's structure and ground state.", "The crystal's structure is within 0.1 Å of space group R3m.", "The crystal's relaxation began in space group R3m with 14 atoms in the primitive cell, and didn't keep that symmetry."]}, "run_times": {"this_property": ["Our DFT code, r²SCAN+U single point, 210 runs (spin-polarised): from 45 s (28 atoms, 192 k-points) to 8.1 min (56 atoms, 96 k-points) on 16 vCPUs, summing to 9.7 h.", "Our DFT code, PBEsol+U single point, 2 runs (28 atoms, 32 k-points, spin-polarised): 41 to 51 s each on 4 vCPUs (Intel Xeon).", "Our DFT code, PBEsol+U single point (28 atoms, 192 k-points, spin-polarised): 32 s on 16 vCPUs (AMD EPYC).", "Our DFT code, PBEsol+U search for the lowest filling of the orbitals (28 atoms, 15 k-points, spin-polarised, light settings): 2.8 min on 4 vCPUs (Intel Xeon).", "Our DFT code, PBEsol+U relaxation, 2 runs (28 atoms, spin-polarised): 38 s (160 k-points, 2 steps) and 53 s (64 k-points, 6 steps) on 16 vCPUs.", "Our DFT code, PBEsol+U single point with band energies, 2 runs (28 atoms, 160 k-points, spin-polarised): 54 s (bands at 26 k-points) and 81 s (bands at 150 k-points) on 16 vCPUs (AMD EPYC).", "Our DFT code, PBEsol+U DFPT permittivity and Born charges with their ground state (28 atoms, 160 k-points, 640-point k-mesh for the field's response in a reduced basis, spin-polarised): 9.7 min on 32 vCPUs (AMD EPYC).", "phonopy, phonon spectrum and thermal properties from given force constants (14 atoms): 27 s on 4 vCPUs (Intel Xeon).", "phonopy, phonon density of states from given force constants (14 atoms): 12 s on 4 vCPUs (Intel Xeon).", "phonopy, phonon dispersion from given force constants (14 atoms): 2 s on 4 vCPUs (Intel Xeon).", "Together these used 162 vCPU-hours."]}}